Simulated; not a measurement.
{"formula": "Sr2Mg(BO3)2", "space_group": "R-3m", "property": "relaxed structure and formation energy", "method": {"name": "r²SCAN", "program": "dft", "known_error": "On oxides and halides in our tests, it missed measured formation enthalpies by 0.07 eV per atom and volumes by 1% on average. Its competing phases and elements may have used one too. Put on one zero, their energies agreed within 0.13 meV per atom in nine of ten, but about one magnetic run in fifty ended in another state."}, "notes": ["A learned potential took the relaxation's first steps, and DFT finished it. No distortion of lower symmetry was looked for, except any that an order of spins or orbitals brings, so the crystal may be unstable against one.", "The hull is built from a list of measured and predicted phases of these elements, in the same method. Most of those were relaxed by a learned potential and then loosely by DFT, which in a few left the potential's cell as it was.", "The gap in r²SCAN is typically 20 to 30% too narrow, by our tests."], "values": {"formation_energy_eV_per_atom": -3.04, "energy_above_hull_meV_per_atom": 14, "cohesive_energy_eV_per_atom": 6.2, "band_gap_eV": 5.19, "gap_is_direct": true, "least_direct_gap_eV": 5.19, "density_g_per_cm3": 4.25, "volume_Å3_per_atom": 11.27, "magnetic_order": "none", "dimensions_of_bonding": 3, "is_polar": false, "nearest_neighbours_Å": {"B–O": 1.38, "Mg–O": 2.07, "Sr–O": 2.65}, "neighbours": {"Sr": "12 O (6 at 2.65, 3 at 2.76 and 3 at 3.38 Å) [distorted SrO₁₂ cuboctahedron]", "Mg": "6 O at 2.07 Å [MgO₆ octahedron, angles 85 to 95°]", "B": "3 O at 1.38 Å", "O": "1 B at 1.38 Å, 1 Mg at 2.07 Å and 4 Sr (2 at 2.65, 1 at 2.76 and 1 at 3.38 Å)"}, "shortest_distances_of_other_pairs_Å": {"Sr–B": 3.04, "Sr–Sr": 3.46, "Sr–Mg": 3.49}, "lowest_mixture_of_other_formulas": [{"formula": "Sr3(BO3)2", "space_group": "R-3c", "share_of_atoms": 0.5, "formation_energy_eV_per_atom": -3.097, "structure_is_from": "the Materials Project"}, {"formula": "SrMgB2O5", "space_group": "P2_1/c", "share_of_atoms": 0.409, "formation_energy_eV_per_atom": -2.951, "structure_is_from": "the Materials Project"}, {"formula": "MgO", "space_group": "Fm-3m", "share_of_atoms": 0.091, "formation_energy_eV_per_atom": -2.973, "structure_is_from": "the Materials Project"}], "energy_above_that_mixture_meV_per_atom": -14}, "measured": ["Measured on Sr2Mg(BO3)2 (C2/m): optical gap 7.21 eV (single crystal, UV cut-off edge in transmission).", "Measured on Sr2MgB2O6 (C2/m): volume 11.35 Å³/atom (113 K, diffraction)."], "structure": {"cell": {"a": 5.189, "c": 15.957}, "sites": [["Sr", "6c", 0, 0, 0.2207], ["Mg", "3a", 0, 0, 0], ["B", "6c", 0, 0, 0.4145], ["O", "18h", 0.1534, 0.8466, 0.5858]], "relaxed_in": "r²SCAN", "before_relaxation": {"source": "a calculated one from the Open Quantum Materials Database", "space_group": "R-3m", "cell": {"a": 5.186, "c": 15.843}, "sites": [["Sr", "6c", 0, 0, 0.2211], ["Mg", "3a", 0, 0, 0], ["B", "6c", 0, 0, 0.4146], ["O", "18h", 0.1541, 0.8459, 0.5858]]}}, "notes_on_the_results": {"notes": ["Through its 12 O, Sr shares faces with 6 Sr, 4 Mg and 1 B, edges with 3 B, and corners with 12 Sr and 3 B. Through its 6 O, Mg shares faces with 8 Sr, and corners with 6 B. Through its 3 O, B shares a face with 1 Sr, edges with 3 Sr, and corners with 3 Sr and 3 Mg.", "The formation energy is relative to fcc Sr (ferromagnetic in r²SCAN, unlike the real metal; the moments lower that metal by about 8 meV per Sr atom), hcp Mg, α-rhombohedral B and O₂ molecules.", "The crystal lies 14 meV per atom above another structure of this formula, a measured one (COD 2215221) in space group C2/m. That structure has a formation energy of −3.053 eV per atom and 11.3 Å³ per atom, and is listed with 11 atoms in its primitive cell. On its own mesh of k-points, that structure's gap is 5.5 eV in r²SCAN.", "No moments survive from a start with parallel spins.", "The band gap is direct, at Γ."]}, "run_times": {"relaxation_and_ground_state": ["The learned potential PET-MAD, first guess at the structure, which DFT may not use (11 atoms): 17 s on 4 vCPUs (AMD EPYC).", "r²SCAN single point, 2 runs (11 atoms): 7 s (108 k-points, spin-polarised) and 8 s (7×7×7 k-mesh) on 4 vCPUs.", "r²SCAN relaxation (11 atoms, 108 k-points, 6 steps): 10 s on 4 vCPUs (AMD EPYC).", "r²SCAN single point with band energies, 2 runs (11 atoms, 108 k-points): 6 s (bands at 3 k-points) and 8 s (bands at 65 k-points) on 4 vCPUs (AMD EPYC).", "Together these used 3.7 vCPU-minutes."]}}